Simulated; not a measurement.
{"formula": "Co3Be2Ge", "space_group": "P-3m1", "property": "optical response and colour of a metal", "method": {"name": "r²SCAN", "program": "dft", "known_error": "In our tests on 21 metals, its reflectance near 633 nm missed the measured one by 4 percentage points in the median, but by 19 to 28 in copper, TiN and AuAl₂, and in an earlier test by 38 in VN."}, "notes": ["The spectrum is that of independent particles, without local fields or spin–orbit coupling. The free electrons' damping isn't calculated, but taken as 0.1 eV. The transitions between bands are smeared by 0.1 eV, and their lifetimes, which would smooth peaks and dips, are left out.", "A reflectance is a flat surface's at normal incidence, and the colour is that of its mirror reflection in daylight. They and ε are means over polarisations. The film is free-standing and has that mean ε, and the sunlight is AM1.5G. The sphere is far smaller than the wavelength, and a value for a range is a mean over photon energy. The dip is the lowest clear local minimum from 390 to 750 nm, and its place is only rough.", "The lowest plasmon is taken as the first energy at which ε₁ rises through zero with an ε₂ under 2, or under 5 if that zero is sharp. The strongest peak of energy loss can lie far higher. Over 8 eV ε₁ often grazes zero, so the plasmon can be many eV wide, and another zero could have counted. Its energy hasn't been tested against measurement."], "values": {"unscreened_plasma_energy_of_free_electrons_eV": 5.1, "least_unscreened_plasma_energy_over_polarisations_eV": 5.01, "polarisation_of_plasmon_and_onset": "none, as they are those of the mean ε", "lowest_plasmon_eV": 22.61, "interband_onset_eV": null, "reflectance_percent": {"450 nm": 52, "550 nm": 53, "633 nm": 57, "650 nm": 57}, "permittivity_at_633_nm": {"ε1": -2.3, "ε2": 21}, "dip_in_reflectance": {"wavelength_nm": 490, "reflectance_percent": 46}, "interband_ε2": {"0.5 eV": 20, "0.75 eV": 17, "1 eV": 19, "1.25 eV": 20, "1.5 eV": 21, "2 eV": 20, "3 eV": 12, "5 eV": 5.0}, "plasmonic_quality_−ε1/ε2_at_633_nm": 0.11, "colour_CIELAB": {"L*": 78, "a*": 3, "b*": 3, "C*": 5}, "sunlight_absorbed_by_an_opaque_piece_percent": 44, "daylight_through_a_10_nm_film_percent": 27, "width_of_hyperbolic_range_eV": 0.0, "absorption_of_a_small_sphere_in_water_um2_per_um3": {"400 to 700 nm": 17, "700 to 1350 nm": 6.2}, "mean_interband_ε2_from_800_to_2500_nm": 19}, "structure": {"cell": {"a": 3.773, "c": 4.656}, "sites": [["Co", "1a", 0, 0, 0], ["Co", "2d", "1/3", "2/3", 0.3265], ["Be", "2d", "1/3", "2/3", 0.852], ["Ge", "1b", 0, 0, 0.5]], "relaxed_in": "r²SCAN", "starting_structure": "a guess, made by putting other elements into another crystal's structure, and relaxing or resizing it with learned potentials"}, "ground_state": {"method": "r²SCAN", "program": "dft", "energy_above_hull_meV_per_atom": 0, "magnetic_order": "none"}, "notes_on_the_results": {"notes": ["The free electrons' plasma energy is 5.10 eV (5.1 across c and 5.0 along c). The mean ε₁ first rises through zero at 1.19 eV, but with an ε₂ of 22 that is too damped to count as a plasmon. The lowest zero that is sharp, or has little loss, is the plasmon at 22.61 eV.", "Up to 8 eV, the mean ε₂ of the transitions between bands has local peaks of 23 at 1.8 eV and 14 at 5.7 eV. It is already over 1 at 0.3 eV, the lowest energy that is looked at, so no onset is given. A clear window, in which it stays under 1 just above the plasmon, is looked for only where the plasmon lies under 5 eV.", "Between 0.5 and 5 eV, a small sphere of it in water absorbs with its most prominent peak at 3.73 eV, where its cross-section for each volume is 55 μm² per μm³ and ε is −0.76 + 5.8i. The sphere's plasmon needs ε₁ near −3.5 and a small ε₂.", "From 6.32 eV to 6.55 eV, ε₁ is negative for one polarisation and positive for another, and that is the widest of several such stretches. But to count as hyperbolic it has to be larger in size than ε₂ in both, and no such range is 0.05 eV wide. Within that stretch it comes nearest at 6.38 eV, where ε is 0.39 + 6.5i across c and −0.43 + 7.5i along c."]}, "run_times": {"this_property": ["r²SCAN single point with independent-particle optics (6 atoms, 1,152 k-points, 71 bands, k·p interpolation between the k-points): 62 s on 4 vCPUs (Intel Xeon)."]}}